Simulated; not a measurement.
{"formula": "VIrPtZn", "space_group": "P4mm", "property": "Bader charges", "method": {"name": "r²SCAN, with Bader's analysis of the density", "program": "our DFT code", "known_error": "In our tests on over 100 crystals, our DFT code's and VASP's mean charges of an element differed by 0.01 e in the median, and by about 0.3 e at most, in perchlorates, where our DFT code's match a calculation with all the electrons."}, "notes": ["A Bader charge is not an oxidation state: in a salt it's usually smaller, and in an alloy it also counts how the atoms share the space.", "Our own script averages the atoms' charges, and gives any maximum of the density on a bond between two like atoms of a non-metal or metalloid to those atoms.", "Electrons between the atoms, as in an electride, count as an atom's unless the density has a maximum there.", "The values leave out spin–orbit coupling.", "The remaining notes are on the crystal's structure and ground state.", "r²SCAN can give a metal moments that are too large, or that the real one lacks, and can choose the wrong order."], "structure": {"cell": {"a": 2.808, "c": 7.106}, "sites": [["V", "1a", 0, 0, 0], ["Ir", "1b", 0.5, 0.5, 0.2287], ["Pt", "1b", 0.5, 0.5, 0.7385], ["Zn", "1a", 0, 0, 0.4825]], "relaxed_in": "r²SCAN", "starting_structure": "a calculated one from the Alexandria database"}, "values": {"mean_charges_e": {"V": 1.3, "Ir": -0.97, "Pt": -0.88, "Zn": 0.54}, "mean_basin_volumes_Å3": {"V": 8.9, "Ir": 18.0, "Pt": 18.6, "Zn": 10.5}}, "ground_state": {"method": "r²SCAN", "program": "our DFT code", "energy_above_hull_meV_per_atom": 47, "magnetic_order": "antiferromagnetic"}, "run_times": {"this_property": ["Our DFT code, r²SCAN single point with Bader charges (8 atoms, 2,304 k-points, spin-polarised): 74 s on 16 vCPUs (AMD EPYC)."]}}